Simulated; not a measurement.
{"formula": "Sr2Bi2Ti2OF2", "space_group": "I4/mmm", "property": "shifts of the vibrations at Γ with pressure", "method": {"name": "harmonic modes at Γ, from force constants by displacements in r²SCAN, in cells with 2% less and more volume, with the shape and atoms relaxed, in the same magnetic order", "program": "The DFT code, with our own scripts for the modes and their slopes", "known_error": "In our only test on a metal, Sb, the slope was nearly twice the measured one, while in 14 insulators without moments, half of 62 measured slopes, all under 10 cm⁻¹ per GPa, were met within 0.4."}, "notes": ["A Grüneisen parameter is −d ln ν/d ln V, and a slope is that times the frequency over the bulk modulus, both at zero pressure and 0 K.", "In our tests, two codes' Grüneisen parameters differed by up to 0.15 for lines above 170 cm⁻¹, and mostly by up to 0.4 for those from 90 to 150, and none under 90 was compared. For a line near 90 cm⁻¹ that pressure softens fast, they were −5.9 and −4.4.", "In our tests on 20 non-magnetic metals in r²SCAN, 1.5 times the k-points along each axis changed the highest line's Grüneisen parameter by 3% or less in 18, and by 10 and 14% in the other two.", "The magnetic order lowers the symmetry, and so splits some lines. Their means are given.", "The k-points can move a metal's low modes far: in our tests a denser mesh raised one by half in one metal, and made a large imaginary one real in another.", "The vibrations are calculated without spin–orbit coupling, which can shift them with such heavy atoms.", "The remaining notes are on the crystal's structure and ground state.", "Without a U, r²SCAN can turn an insulating oxide or halide with moments into a metal.", "r²SCAN can give a metal moments that are too large, or that the real one lacks, and can choose the wrong order."], "caution": "Some of these results are doubtful; see the notes after them.", "structure": {"cell": {"a": 4.135, "c": 21.483}, "sites": [["Sr", "4e", 0, 0, 0.1856], ["Bi", "4e", 0, 0, 0.4022], ["Ti", "4c", 0, 0.5, 0], ["O", "2a", 0, 0, 0], ["F", "4d", 0, 0.5, 0.25]], "relaxed_in": "r²SCAN", "starting_structure": "a calculated one from the Materials Project"}, "values": {"highest_mode_slope_cm-1_per_GPa": 11.8, "highest_mode_gruneisen_parameter": 1.71, "least_gruneisen_parameter_of_modes_from_50_cm-1": -0.16, "modes": [{"frequency_cm-1": 72, "symmetry": "Eu", "allowed_in": "infrared", "gruneisen_parameter": 3.3, "slope_cm-1_per_GPa": 3.7, "kinetic_energy_and_motion": "Sr 57%, Bi 16%"}, {"frequency_cm-1": 76, "symmetry": "Eg", "allowed_in": "Raman", "gruneisen_parameter": 1.1, "slope_cm-1_per_GPa": 1.3, "kinetic_energy_and_motion": "Bi 89%"}, {"frequency_cm-1": 77, "symmetry": "A2u", "allowed_in": "infrared", "gruneisen_parameter": 2.3, "slope_cm-1_per_GPa": 2.8, "kinetic_energy_and_motion": "Sr 66%, Bi 21%"}, {"frequency_cm-1": 111, "symmetry": "A1g", "allowed_in": "Raman", "gruneisen_parameter": 1.1, "slope_cm-1_per_GPa": 1.9, "kinetic_energy_and_motion": "Bi 95%"}, {"frequency_cm-1": 120, "symmetry": "Eg", "allowed_in": "Raman", "gruneisen_parameter": 1.8, "slope_cm-1_per_GPa": 3.3, "kinetic_energy_and_motion": "Sr 87%"}, {"frequency_cm-1": 126, "symmetry": "Eu", "allowed_in": "infrared", "gruneisen_parameter": 1.1, "slope_cm-1_per_GPa": 2.2, "kinetic_energy_and_motion": "Ti 64%, Bi 27%"}, {"frequency_cm-1": 167, "symmetry": "A1g", "allowed_in": "Raman", "gruneisen_parameter": 0.9, "slope_cm-1_per_GPa": 2.3, "kinetic_energy_and_motion": "Sr 95%"}, {"frequency_cm-1": 206, "symmetry": "A2u", "allowed_in": "infrared", "gruneisen_parameter": 1.07, "slope_cm-1_per_GPa": 3.4, "kinetic_energy_and_motion": "Ti 58%, Bi 22%, O 19%"}, {"frequency_cm-1": 207, "symmetry": "B2u", "allowed_in": "neither Raman nor infrared", "gruneisen_parameter": 1.06, "slope_cm-1_per_GPa": 3.4, "kinetic_energy_and_motion": "Ti 100%"}, {"frequency_cm-1": 222, "symmetry": "B1g", "allowed_in": "Raman", "gruneisen_parameter": 1.7, "slope_cm-1_per_GPa": 5.9, "kinetic_energy_and_motion": "F 100%"}, {"frequency_cm-1": 228, "symmetry": "Eu", "allowed_in": "infrared", "gruneisen_parameter": 1.89, "slope_cm-1_per_GPa": 6.7, "kinetic_energy_and_motion": "F 82%, Sr 18%"}, {"frequency_cm-1": 246, "symmetry": "Eu", "allowed_in": "infrared", "gruneisen_parameter": 0.82, "slope_cm-1_per_GPa": 3.1, "kinetic_energy_and_motion": "Ti 98%"}, {"frequency_cm-1": 265, "symmetry": "A2u", "allowed_in": "infrared", "gruneisen_parameter": 1.17, "slope_cm-1_per_GPa": 4.8, "kinetic_energy_and_motion": "F 83%"}, {"frequency_cm-1": 289, "symmetry": "Eg", "allowed_in": "Raman", "gruneisen_parameter": 1.21, "slope_cm-1_per_GPa": 5.4, "kinetic_energy_and_motion": "F 97%"}, {"frequency_cm-1": 321, "symmetry": "A2u", "allowed_in": "infrared", "gruneisen_parameter": -0.16, "slope_cm-1_per_GPa": -0.8, "kinetic_energy_and_motion": "O 71%, Ti 23%"}, {"frequency_cm-1": 444, "symmetry": "Eu", "allowed_in": "infrared", "gruneisen_parameter": 1.71, "slope_cm-1_per_GPa": 11.8, "kinetic_energy_and_motion": "O 88%; stretches Ti–O"}], "bulk_modulus_GPa": 64, "percent_change_of_axes_for_1_percent_of_volume": {"a": 0.19, "c": 0.61}}, "ground_state": {"method": "r²SCAN", "program": "dft", "energy_above_hull_meV_per_atom": 0, "magnetic_order": "antiferromagnetic"}, "notes_on_the_results": {"notes": ["In frozen waves, with the same functional and other k-points, the mode nearest to the one at 444 cm⁻¹ lies at 464, so that frequency is doubtful.", "If it's really a metal, free electrons largely hide the infrared lines.", "A separate calculation of its harmonic spectrum, by frozen waves, found no imaginary mode at its own wavevectors.", "The remaining notes are on the crystal's structure and ground state.", "In its magnetic order, a distortion strains the crystal by up to 0.8% and shifts atoms by up to 0.06 Å, which is averaged out in the structure that is given.", "Spin–orbit coupling takes the ground state's density of states at the Fermi level from 0.06 to 0.01 per eV per atom."]}, "run_times": {"this_property": ["r²SCAN relaxation in a fixed cell, 7 runs (18 atoms, 240 k-points, spin-polarised): from 2.0 min (4 steps) to 3.3 min (5 steps) on 16 vCPUs (AMD EPYC), summing to 18 min.", "r²SCAN finite-difference Γ-point phonons with their ground state, 3 runs (18 atoms, 240 k-points, spin-polarised): 1.9 to 2.1 h each on 16 vCPUs (AMD EPYC), summing to 5.9 h.", "Together these used 98 vCPU-hours."]}}